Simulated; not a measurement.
{"formula": "LaMg2N2", "space_group": "P-3m1", "property": "Bader charges", "method": {"name": "r²SCAN, with Bader's analysis of the density", "program": "our DFT code", "known_error": "In our tests on over 100 crystals, our DFT code's and VASP's mean charges of an element differed by 0.01 e in the median, and by about 0.3 e at most, in perchlorates, where our DFT code's match a calculation with all the electrons."}, "notes": ["A Bader charge is not an oxidation state: in a salt it's usually smaller, and in an alloy it also counts how the atoms share the space.", "Our own script averages the atoms' charges, and gives any maximum of the density on a bond between two like atoms of a non-metal or metalloid to those atoms.", "Electrons between the atoms, as in an electride, count as an atom's unless the density has a maximum there."], "values": {"mean_charges_e": {"La": 1.28, "Mg": 1.64, "N": -2.28}, "mean_basin_volumes_Å3": {"La": 22.0, "Mg": 5.2, "N": 19.4}}, "structure": {"cell": {"a": 3.561, "c": 6.49}, "sites": [["La", "1a", 0, 0, 0], ["Mg", "2d", "1/3", "2/3", 0.3687], ["N", "2d", "1/3", "2/3", 0.7134]], "relaxed_in": "r²SCAN", "starting_structure": "a calculated one from the Open Quantum Materials Database"}, "ground_state": {"method": "r²SCAN", "program": "our DFT code", "energy_above_hull_meV_per_atom": 149, "magnetic_order": "none"}, "run_times": {"this_property": ["Our DFT code, r²SCAN single point with Bader charges (5 atoms, 1,536 k-points): 5 s on 4 vCPUs (AMD EPYC)."]}}